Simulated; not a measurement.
{"formula": "CsRb2ScCl6", "space_group": "P2_1/c", "property": "effective masses", "method": {"name": "r²SCAN+rVV10 without spin–orbit coupling or phonons, as the bare bands' conductivity masses, averaged over each edge's carriers at 300 K", "program": "The DFT code and BoltzTraP2 26.3.1"}, "notes": ["A carrier's mass is the harmonic mean over directions.", "The distance to the next band is the least at one k-point, among the states within 0.1 eV of the edge.", "A density-of-states mass gives the effective density of states at 300 K, and can lie under the conductivity mass where a band isn't parabolic.", "Coordinates of k are in the reciprocal axes of the conventional cell.", "The remaining notes are on the crystal's structure and ground state.", "The gap of a halide in r²SCAN+rVV10 is typically 25 to 35% too narrow, by our tests."], "caution": "Some of these results are doubtful; see the notes after them.", "structure": {"cell": {"a": 7.499, "b": 8.253, "c": 13.393, "beta": 128.03}, "sites": [["Cs", "2a", 0, 0, 0], ["Rb", "4e", 0.2752, 0.0767, 0.7414], ["Sc", "2d", 0.5, 0, 0.5], ["Cl", "4e", 0.1478, 0.0732, 0.2876], ["Cl", "4e", 0.2731, 0.6578, 0.045], ["Cl", "4e", 0.4512, 0.2493, 0.0884]], "relaxed_in": "r²SCAN+rVV10", "starting_structure": "a calculated one from the Alexandria database"}, "values": {"electron_mass_mₑ": 8.5, "electron_masses_by_direction_mₑ": {"along b": 7.5, "at 17° from a": 7.6, "at 17° from the normal to the ab plane": 11}, "electron_density_of_states_mass_mₑ": 5.4, "effective_density_of_conduction_states_at_300_K_per_cm3": 3.2e+20, "conduction_bottom_at": "Γ", "distance_to_the_next_conduction_band_eV": 0.0, "hole_mass_mₑ": 8.9, "hole_masses_by_direction_mₑ": {"at 8° from the normal to the ab plane": 4.3, "along b": 17, "at 8° from a": 21}, "hole_density_of_states_mass_mₑ": 12, "effective_density_of_valence_states_at_300_K_per_cm3": 1.1e+21, "valence_top_at": "zone-boundary point k = (0.5, 0, −1)", "distance_to_the_next_valence_band_eV": 0.0}, "ground_state": {"method": "r²SCAN+rVV10", "program": "dft", "energy_above_hull_meV_per_atom": 42, "magnetic_order": "none"}, "notes_on_the_results": {"on_the_method": {"known_error": "We have no test on bands as narrow as its electrons' and holes', whose masses depend strongly on the functional, and whose real carriers often hop as small polarons."}}, "run_times": {"this_property": ["r²SCAN+rVV10 single point with band energies, 4 runs (20 atoms, 18 k-points): from 15 s (bands at 32 k-points) to 68 s (bands at 320 k-points) on 16 vCPUs (Intel Xeon), summing to 2.8 min.", "BoltzTraP2, band interpolation and Boltzmann transport (20 atoms, 18 bands, 215 irreducible k-points): 6 s on 4 vCPUs (AMD EPYC).", "Together these used 45 vCPU-minutes."]}}